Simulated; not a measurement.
{"formula": "LaEuPd4Si4", "space_group": "P4/mmm", "property": "magnetic ground state among collinear orders", "method": {"name": "r²SCAN", "program": "dft", "known_error": "On compounds whose moments are Eu's in our tests, it told rightly whether a magnet has a net moment or is an antiferromagnet in 40 of 65, gave a net moment to 25 of the 51 antiferromagnets, and gave moments to all 6 that have no magnetic order. Its competing phases and elements may have used any of our builds. Put on one zero, their energies agreed within 0.13 meV per atom in nine of ten, but about one magnetic run in fifty ended in another state."}, "notes": ["The moments are spins alone, and a site's is that within a sphere whose radius is about 0.4 of its atom's shortest bond.", "r²SCAN puts Eu's filled 4f levels too high, which narrows the gap of a compound of divalent Eu or closes it, and its volume can be 5% too small. It also binds trivalent Eu too weakly, by about 0.6 eV for each Eu atom beyond its usual error, in our test against measurement.", "r²SCAN can choose the wrong magnetic order in a metal."], "caution": "Some of these results are doubtful; see the notes after them.", "values": {"magnetic_order": "antiferromagnetic", "kind_of_order_is_decided_in_this_method": true, "net_moment_μB_per_formula_unit": 0.0, "site_moments_μB": {"Eu": [6.72, -6.72]}, "list_of_orders": [{"order": "the ground state's order (spins opposed in all of the Eu–Eu pairs at 4.27 Å and none at 9.91 Å)", "energy_meV_per_magnetic_atom": -9.1}, {"order": "spins opposed in all of the Eu–Eu pairs at 4.27 Å and all at 9.91 Å", "energy_meV_per_magnetic_atom": -7.7}, {"order": "parallel spins", "energy_meV_per_magnetic_atom": 0}, {"order": "spins opposed in half of the Eu–Eu pairs at 4.27 Å and none at 9.91 Å", "energy_meV_per_magnetic_atom": 2.5}]}, "structure": {"cell": {"a": 4.262, "c": 9.939}, "sites": [["La", "1a", 0, 0, 0], ["Eu", "1d", 0.5, 0.5, 0.5], ["Pd", "4i", 0, 0.5, 0.2522], ["Si", "2g", 0, 0, 0.3786], ["Si", "2h", 0.5, 0.5, 0.122]], "relaxed_in": "r²SCAN", "starting_structure": "a guess, made by putting other elements into another crystal's structure, and relaxing or resizing it with learned potentials"}, "ground_state": {"method": "r²SCAN", "program": "dft", "energy_above_hull_meV_per_atom": 2}, "notes_on_the_results": {"notes": ["By their coarse meshes of k-points, the list's energies can be several meV off.", "Spins are opposed in all of the Eu–Eu pairs at 4.26 Å and in none at 6.03 Å. The spins form alternating (110) layers, 3.0 Å apart.", "This is the lowest state found from six collinear starts. The list's distances and energies, per Eu, are from rougher runs with fewer k-points, on the structure relaxed from parallel spins. With the two compared states relaxed and with the full k-points, this state lies 8.2 meV per Eu below parallel spins. The list leaves out further states, from +4.0 up."]}}